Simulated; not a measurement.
{"material": "Fe(110) on Ta-ended Ta₂N(0001) (ε-Fe₂N structure)", "family": "metal films on ceramics with which they would react", "design": {"metal": "Fe(110)", "substrate": "Ta2N(0001):Ta"}, "interface": "Fe(110) on Ta-ended Ta₂N(0001) (ε-Fe₂N structure)", "metal_structure": "bcc", "model": "A clean film on a clean face, at 0 K. It is strained to a common cell with at least six of its atoms to a layer, and never to a smaller one or a multiple of that, even where the two lattices match, so it usually meets the face at many different sites. The work of adhesion is the work to part them, or twice the metal's surface energy if that is less. The contact angle follows from it by the Young–Dupré equation.", "method": "r²SCAN+rVV10 with PAW at 450 eV, in the DFT code. The learned potential PET-MAD searched for the face's reconstruction and the film's placing, and DFT relaxed the lowest that it found, with the ceramic's lower half held and the film's outer layers rigid. There is no dipole correction. Each material's crystal and surface energy, and an insulator's band edges, were calculated once beforehand, and aren't among this design's timed runs.", "check_against_measurements": {"summary": "This method failed its check. On 45 pairs that would react, changes in the work of adhesion were 1.3 J/m² from those of liquid drops, mostly read at second hand, where 0.45 was allowed and predicting none gives 0.94. Under half of the large changes had the right sign. The drops' works were divided by 0.78, for temperature. A real drop lies on the products of its reaction, while this film lies on the unreacted crystal. The angle was not scored, and the height and any barrier are unchecked.", "properties": {}}, "warnings": ["This face's ending names its highest atoms, or an ionic crystal's highest cation, which needn't make up its whole outer plane.", "PET-MAD has no spin and distorts iron films, so this placing is little better than random. A defect left in the film can lower the work by about 0.25 J/m².", "The pair was screened for reactions by a potential with no spin, which can miss this metal's."], "work_of_adhesion_J_per_m2": 5.01, "work_to_part_J_per_m2": 5.01, "work_to_part_before_sides_relax_J_per_m2": 5.53, "work_to_part_by_PET_MAD_J_per_m2": 6.4, "given_back_as_sides_relax_J_per_m2": {"film": 0.46, "ceramic": 0.07}, "contact_angle_degrees": 40, "metal_surface_energy_J_per_m2": 2.84, "ceramic_surface_energy_mean_of_both_faces_J_per_m2": 3.24, "first_layer_above_highest_ceramic_atom_angstrom": 2.16, "first_layer_to_nearest_ceramic_atom": {"Fe–Ta": {"least_angstrom": 2.43, "mean_angstrom": 2.56, "film_atoms": 12, "film_atoms_near_the_least": 12, "near_means_within_angstrom": 0.35}, "Fe–N": {"least_angstrom": 3.54, "mean_angstrom": 3.9, "film_atoms": 12, "film_atoms_near_the_least": 7, "near_means_within_angstrom": 0.35}}, "in_the_top_angstrom_of_a_cell_of_the_bare_face": "3 Ta", "area_angstrom2": 72.4, "film_principal_strains": [0.0676, -0.0193], "angle_as_laid_between_film_shortest_in_plane_bond_and_face_shortest_repeat_degrees": 0.0, "k_mesh": [5, 2, 1], "crystals": ["Ta₂N is indexed in P-31m, with a = 5.279 Å, c = 4.921 Å, as DFT relaxed it. It started from the Materials Project's entry mp-1079438, which PET-MAD relaxed first."], "structure_relaxed_by_PET_MAD": {"cell_angstrom": [[5.279, 0.0, 0.0], [-2.639, 13.715, 0.0], [0.0, 0.0, 26.879]], "elements": ["Ta", "Ta", "Ta", "Ta", "Ta", "Ta", "Ta", "Ta", "Ta", "N", "N", "N", "Ta", "Ta", "Ta", "Ta", "Ta", "Ta", "Ta", "Ta", "Ta", "N", "N", "N", "N", "N", "N", "Ta", "Ta", "Ta", "Ta", "Ta", "Ta", "Ta", "Ta", "Ta", "N", "N", "N", "Ta", "Ta", "Ta", "Ta", "Ta", "Ta", "Ta", "Ta", "Ta", "N", "N", "N", "N", "N", "N", "Fe", "Fe", "Fe", "Fe", "Fe", "Fe", "Fe", "Fe", "Fe", "Fe", "Fe", "Fe", "Fe", "Fe", "Fe", "Fe", "Fe", "Fe", "Fe", "Fe", "Fe", "Fe", "Fe", "Fe", "Fe", "Fe", "Fe", "Fe", "Fe", "Fe", "Fe", "Fe", "Fe", "Fe", "Fe", "Fe", "Fe", "Fe", "Fe", "Fe", "Fe", "Fe", "Fe", "Fe", "Fe", "Fe", "Fe", "Fe"], "positions_angstrom": [[1.829, 6.171, 13.895], [-0.889, 10.681, 13.884], [4.553, 1.618, 13.762], [-0.825, 7.553, 13.906], [1.786, 12.182, 13.814], [1.803, 3.085, 13.848], [1.753, 9.148, 13.899], [1.864, -0.024, 13.595], [-0.848, 4.568, 13.869], [-0.033, 9.128, 12.64], [-2.619, 13.716, 12.517], [2.645, 4.611, 12.605], [0.863, 7.64, 11.405], [-1.755, 12.178, 11.326], [3.502, 3.08, 11.382], [3.508, 6.089, 11.379], [0.848, 10.638, 11.401], [0.887, 1.53, 11.294], [-1.768, 9.135, 11.401], [3.574, 0.004, 11.314], [0.884, 4.581, 11.389], [2.627, 7.624, 10.122], [0.01, 12.176, 10.1], [-0.009, 3.07, 10.106], [-0.0, 6.105, 10.121], [2.624, 10.649, 10.117], [2.657, 1.541, 10.096], [1.76, 6.095, 8.859], [-0.879, 10.667, 8.859], [4.4, 1.523, 8.859], [-0.879, 7.62, 8.859], [1.76, 12.192, 8.859], [1.76, 3.049, 8.859], [1.759, 9.143, 8.859], [1.759, 0.0, 8.859], [4.398, 4.572, 8.859], [0.0, 9.143, 7.675], [-2.639, 13.715, 7.675], [2.64, 4.571, 7.675], [0.904, 7.578, 6.427], [-1.736, 12.15, 6.427], [3.543, 3.007, 6.427], [3.543, 6.136, 6.427], [0.903, 10.707, 6.427], [0.903, 1.564, 6.427], [3.474, 9.143, 6.427], [3.474, -0.0, 6.427], [0.834, 4.572, 6.427], [2.64, 7.62, 5.5], [0.001, 12.191, 5.5], [0.001, 3.048, 5.5], [0.0, 6.095, 5.5], [2.64, 10.667, 5.5], [2.64, 1.524, 5.5], [1.532, 14.351, 15.823], [4.221, 14.749, 15.708], [2.954, 16.784, 15.891], [3.144, 19.212, 15.897], [0.385, 21.66, 15.89], [0.249, 24.048, 15.896], [0.505, 26.342, 15.699], [0.516, 16.776, 15.909], [0.564, 19.216, 15.93], [3.153, 21.658, 15.976], [3.006, 24.019, 16.004], [2.756, 26.252, 15.67], [0.154, 13.789, 17.608], [2.964, 13.828, 17.617], [1.72, 15.798, 17.623], [1.83, 18.051, 17.521], [1.822, 20.459, 17.4], [-0.885, 22.91, 17.542], [-1.004, 25.403, 17.376], [4.384, 15.879, 17.636], [4.474, 18.078, 17.43], [4.478, 20.461, 17.428], [1.639, 22.866, 17.447], [1.524, 25.282, 17.526], [1.569, 14.588, 19.361], [4.209, 14.588, 19.361], [3.329, 16.874, 19.361], [2.449, 19.159, 19.361], [1.569, 21.445, 19.361], [0.69, 23.731, 19.361], [-0.19, 26.017, 19.361], [0.69, 16.874, 19.361], [-0.19, 19.159, 19.361], [4.209, 21.445, 19.361], [3.329, 23.731, 19.361], [2.449, 26.017, 19.361], [0.69, 13.445, 21.379], [3.329, 13.445, 21.379], [2.449, 15.731, 21.379], [1.569, 18.016, 21.379], [0.69, 20.302, 21.379], [-0.19, 22.588, 21.379], [-1.07, 24.874, 21.379], [5.089, 15.731, 21.379], [4.209, 18.016, 21.379], [3.329, 20.302, 21.379], [2.449, 22.588, 21.379], [1.569, 24.874, 21.379]]}, "structure_relaxed_by_DFT": {"cell_angstrom": [[5.279, 0.0, 0.0], [-2.639, 13.715, 0.0], [0.0, 0.0, 26.879]], "elements": ["Ta", "Ta", "Ta", "Ta", "Ta", "Ta", "Ta", "Ta", "Ta", "N", "N", "N", "Ta", "Ta", "Ta", "Ta", "Ta", "Ta", "Ta", "Ta", "Ta", "N", "N", "N", "N", "N", "N", "Ta", "Ta", "Ta", "Ta", "Ta", "Ta", "Ta", "Ta", "Ta", "N", "N", "N", "Ta", "Ta", "Ta", "Ta", "Ta", "Ta", "Ta", "Ta", "Ta", "N", "N", "N", "N", "N", "N", "Fe", "Fe", "Fe", "Fe", "Fe", "Fe", "Fe", "Fe", "Fe", "Fe", "Fe", "Fe", "Fe", "Fe", "Fe", "Fe", "Fe", "Fe", "Fe", "Fe", "Fe", "Fe", "Fe", "Fe", "Fe", "Fe", "Fe", "Fe", "Fe", "Fe", "Fe", "Fe", "Fe", "Fe", "Fe", "Fe", "Fe", "Fe", "Fe", "Fe", "Fe", "Fe", "Fe", "Fe", "Fe", "Fe", "Fe", "Fe"], "positions_angstrom": [[1.825, 6.206, 13.782], [-0.87, 10.727, 13.755], [4.511, 1.625, 13.788], [-0.724, 7.524, 13.791], [1.696, 12.152, 13.806], [1.766, 3.043, 13.821], [1.868, 9.166, 13.772], [1.847, 0.065, 13.745], [-0.883, 4.568, 13.792], [0.024, 9.15, 12.584], [-2.629, 13.706, 12.597], [2.628, 4.587, 12.561], [0.882, 7.626, 11.348], [-1.758, 12.189, 11.374], [3.511, 3.044, 11.374], [3.518, 6.104, 11.357], [0.897, 10.672, 11.362], [0.879, 1.524, 11.348], [-1.745, 9.136, 11.369], [3.537, -0.0, 11.369], [0.864, 4.573, 11.385], [2.645, 7.623, 10.109], [0.002, 12.193, 10.118], [-0.004, 3.054, 10.119], [0.0, 6.093, 10.115], [2.65, 10.666, 10.115], [2.645, 1.521, 10.115], [1.76, 6.095, 8.859], [-0.879, 10.667, 8.859], [4.4, 1.523, 8.859], [-0.879, 7.62, 8.859], [1.76, 12.192, 8.859], [1.76, 3.049, 8.859], [1.759, 9.143, 8.859], [1.759, 0.0, 8.859], [4.398, 4.572, 8.859], [0.0, 9.143, 7.675], [-2.639, 13.715, 7.675], [2.64, 4.571, 7.675], [0.904, 7.578, 6.427], [-1.736, 12.15, 6.427], [3.543, 3.007, 6.427], [3.543, 6.136, 6.427], [0.903, 10.707, 6.427], [0.903, 1.564, 6.427], [3.474, 9.143, 6.427], [3.474, -0.0, 6.427], [0.834, 4.572, 6.427], [2.64, 7.62, 5.5], [0.001, 12.191, 5.5], [0.001, 3.048, 5.5], [0.0, 6.095, 5.5], [2.64, 10.667, 5.5], [2.64, 1.524, 5.5], [1.09, 14.64, 16.014], [3.747, 14.752, 15.988], [2.889, 16.966, 15.968], [2.967, 19.349, 15.895], [0.89, 21.663, 15.998], [0.44, 24.0, 15.931], [-0.327, 26.259, 16.125], [0.334, 16.9, 16.016], [0.347, 19.294, 15.944], [3.602, 21.653, 15.966], [3.136, 23.989, 15.926], [2.238, 26.189, 15.945], [0.428, 13.561, 18.031], [3.078, 13.592, 18.063], [2.155, 15.84, 17.999], [1.243, 18.126, 17.964], [1.928, 20.438, 17.872], [-0.31, 22.77, 17.959], [-1.297, 25.02, 18.012], [4.802, 15.83, 18.018], [3.872, 18.121, 17.949], [4.555, 20.413, 17.87], [2.336, 22.774, 17.946], [1.354, 25.035, 17.977], [1.346, 14.695, 19.994], [3.985, 14.695, 19.994], [3.106, 16.981, 19.994], [2.226, 19.267, 19.994], [1.346, 21.553, 19.994], [0.466, 23.839, 19.994], [-0.414, 26.124, 19.994], [0.466, 16.981, 19.994], [-0.414, 19.267, 19.994], [3.985, 21.553, 19.994], [3.106, 23.839, 19.994], [2.226, 26.124, 19.994], [0.466, 13.552, 22.012], [3.105, 13.552, 22.012], [2.226, 15.838, 22.012], [1.346, 18.124, 22.012], [0.466, 20.41, 22.012], [-0.414, 22.696, 22.012], [-1.294, 24.982, 22.012], [4.865, 15.838, 22.012], [3.985, 18.124, 22.012], [3.105, 20.41, 22.012], [2.226, 22.696, 22.012], [1.346, 24.982, 22.012]]}, "notes_on_the_results": {"warnings": ["Relaxed from where they part, the two sides would give 5.34 J/m². The work to part is less, since a side lies lower when it's relaxed as it was first made.", "By PET-MAD's energies of known phases, these two would react, by 0.07 eV an atom. This is their contact before any new phase has grown."]}, "run_times": ["search of a film's placings with PET-MAD (102 atoms): 152 s on 16 vCPUs (AMD EPYC).", "r²SCAN+rVV10 relaxation of a slab (102 atoms): 2,599 s on 60 vCPUs (Intel Xeon).", "r²SCAN+rVV10 relaxation of a slab, 5 runs (48 to 54 atoms): 102 to 692 s each on 16 vCPUs (Intel Xeon)."]}